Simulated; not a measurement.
{"formula": "Cs2Sn(NH2)6", "space_group": "P-3", "property": "point defect", "of": {"defect": "interstitial Cs"}, "method": {"name": "r²SCAN+rVV10 supercell at one k-point, searched from several starting structures in PBEsol, corrected for its size, and set against HSE06's band edges", "program": "VASP 6.6.1, with our DFT code for the band edges and the permittivity, and pydefect 0.10.1 for the correction"}, "notes": ["Charges from +1 to −1 were calculated, in a supercell of 126 atoms whose images lie 11.9 Å apart. There, at one mean-value k-point, away from Γ, VASP relaxed seven defect structures with PBEsol, and then, with r²SCAN+rVV10, the best at each charge that the defect held. A relaxation stops, often at its first step in the second functional, once it is predicted to gain under 4 meV more in the first or 8 meV in the second, and that gain is counted. One that runs out of steps may have up to 50 meV left. The size correction (after Kumagai and Oba) uses a static permittivity of 5.7 to 6.5 by axis.", "Only its likeliest places were calculated, so a lower one may have been missed. Only the nearest neighbours are listed, so longer bonds may be left out.", "The remaining notes are on the crystal's structure and ground state.", "The gap in r²SCAN+rVV10 is typically 20 to 30% too narrow, by our tests."], "caution": "Some of these results are doubtful; see the notes after them.", "structure": {"cell": {"a": 6.869, "c": 5.554}, "sites": [["Cs", "2d", "1/3", "2/3", 0.2402], ["Sn", "1a", 0, 0, 0], ["N", "6g", 0.1071, 0.3028, 0.7824], ["H", "6g", 0.0682, 0.2584, 0.6064], ["H", "6g", 0.1269, 0.7226, 0.7853]], "relaxed_in": "r²SCAN+rVV10", "starting_structure": "a calculated one from the Materials Project"}, "values": {"stable_charges": null, "transition_levels": null, "formation_energy_with_fermi_level_at_valence_band_top_eV": null, "formation_energy_with_fermi_level_in_mid_gap_eV": null}, "ground_state": {"method": "r²SCAN+rVV10", "program": "our DFT code", "energy_above_hull_meV_per_atom": 0, "magnetic_order": "none"}, "notes_on_the_results": {"notes": ["The band edges are HSE06's, by our DFT code, 4.2 eV apart. Aligned by the mean electrostatic potential, HSE06's valence-band top lies 0.59 eV below r²SCAN+rVV10's, and its conduction-band bottom 0.28 eV above r²SCAN+rVV10's, whose gap is 3.38 eV with the supercell's settings. These values leave out spin–orbit coupling, which narrows the ground state's gap by 0.03 eV. Unless it is said below, a deep level stays put while those edges move, so its depth changes by that edge's shift.", "The defect's levels aren't settled, since at a charge of 0 a run didn't finish or didn't settle.", "The study goes on without counting those runs of the defect, so none of the numbers below is settled. That leaves no calculated state at a charge of 0, though one there may be stable. It may lie far lower, so any formation energy below may be far too high, and any charge beyond those that were calculated is a guess. As the Fermi level rises through the gap, the defect's charge goes from +1 to −1. (+1/−1) isn't settled: at a charge of 0, a state that holds its electron may be missing. Whatever that state's energy, the charges +1 and −1 cross 4.07 eV above the valence-band top and 0.17 eV below the conduction-band bottom, so the donor level is at least that deep. The charge of −1 may not be stable at all, since the state at a charge of 0 may lie lower.", "At a charge of +1, it has 4 H at 2.70 to 3.27 Å, 3 N at 2.84 to 2.87 Å and 1 Cs at 3.22 Å, and one Cs atom has moved 1.3 Å away from it. At a charge of −1, it has 11 H at 2.53 to 3.54 Å, 4 N at 2.89 to 3.09 Å and 2 Sn at 3.19 to 3.55 Å, and 6 H atoms have moved 1.1 to 1.5 Å away from it.", "Formation energy, not settled: 1.60 eV with the Fermi level in mid-gap (−0.53 eV at the valence-band top and 3.37 eV at the conduction-band bottom), with a chemical potential, counted from the element at 0 K, of −0.87 eV for Cs, in equilibrium with solid Cs₄Sn₂₃ from the Materials Project, solid NH₃ from the Materials Project and solid Cs(NH₃)NH₂ from the Materials Project. By these energies the crystal can't form from H₂ and N₂ at 1000 K and 1 bar (−0.71 eV for H and −1.03 eV for N), so the growth that needs the least of those gases is taken, whether or not it is the best. Where the energy is below zero, the defect would form until it had moved the Fermi level.", "At a charge of 0 at least one starting structure didn't settle, or rearranged the whole cell, and is left out. At a charge of −1 the defect has more electrons than its kind usually holds. The extra electrons may be trapped on the host's atoms beside it, and no run shows whether they would be lower if trapped far away.", "These further numbers aren't settled. With a calculated band mass of 0.37 free-electron masses, a hydrogen-like model would bind the electron at a charge of 0 by roughly 0.13 eV."], "on_the_method": {"known_error": "This sort of defect wasn't checked systematically, but donors' levels deeper than 0.1 eV were 0.4 eV from measured ones on average, and anion vacancies' 0.6 eV; formation energies were 0.5 eV off for Schottky and Frenkel pairs, nearly all in halides, and a like calculation of neutral oxygen vacancies was 0.8 eV off."}}, "run_times": {"this_property": ["Our DFT code, r²SCAN single point (21 atoms, 4×4×4 k-mesh): 10 s on 4 vCPUs (AMD EPYC).", "Our DFT code, r²SCAN single point (21 atoms, 180 k-points): 7 s on 16 vCPUs (AMD EPYC).", "Our DFT code, r²SCAN single point with band energies (21 atoms, 4×4×4 k-mesh, bands at 62 k-points): 8 s on 16 vCPUs (AMD EPYC).", "Our DFT code, r²SCAN single point with band energies (21 atoms, 4×4×4 k-mesh, bands at 3 k-points): 8 s on 4 vCPUs (AMD EPYC).", "Our DFT code, HSE06 single point (21 atoms, 36 k-points): 24 s on 16 vCPUs (AMD EPYC).", "Our DFT code, r²SCAN single point with band energies (21 atoms, 96 k-points, bands at 4 k-points): 12 s on 4 vCPUs (Intel Xeon).", "Our DFT code, r²SCAN DFPT Γ-point phonons, permittivity and Born charges with their ground state (21 atoms, 4×4×4 k-mesh, further k-points of its own for the field's response): 22 s on 16 vCPUs (AMD EPYC).", "pydefect, finite-size charge corrections, 11 runs: 2 to 3 s each on 4 vCPUs (AMD EPYC), summing to 24 s.", "Its runs, timed or not, include those on the perfect crystal, and any on an element, but not those behind its hull of competing phases."]}}